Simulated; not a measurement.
{"formula": "NbMnCoAl", "space_group": "F-43m", "property": "spin–orbit splittings at the band edges", "method": {"name": "r²SCAN with spin–orbit coupling", "program": "dft", "known_error": "In our tests on 11 semiconductors with no atom heavier than tellurium, r²SCAN's split-off energies were typically 5% under the measured ones (in Carrier and Wei, arXiv:cond-mat/0403409), while its gaps are usually too narrow, and its spin splittings have had only one test against measurement (Sakano et al., arXiv:1205.3005)."}, "notes": ["The bands, and so the gap, were made self-consistent with spin–orbit coupling, with no atom moved.", "The remaining notes are on the crystal's structure and ground state.", "r²SCAN puts the magnetic metals Cr, Fe and Co too low in energy beside many of their compounds, so one that has been made can seem unstable, most of all where that element is among its competing phases.", "In an intermetallic compound, boride, carbide or silicide of a transition metal, the gap in r²SCAN can be too wide as well as too narrow."], "caution": "Some of these results are doubtful; see the notes after them.", "values": {"r²SCAN_gap_without_the_coupling_eV": 0.43, "r²SCAN_gap_with_the_coupling_eV": 0.4, "valence_top_at": "X", "conduction_bottom_at": "X", "valence_split_off_energy_eV": 0.046, "valence_spin_splitting_meV": 0, "valence_spin_splitting_coefficient_α_eV_Å": 0.07, "conduction_spin_splitting_meV": 0, "conduction_spin_splitting_coefficient_α_eV_Å": 0.07}, "structure": {"cell": {"a": 5.909}, "sites": [["Nb", "4a", 0, 0, 0], ["Mn", "4c", 0.25, 0.25, 0.25], ["Co", "4d", 0.75, 0.75, 0.75], ["Al", "4b", 0.5, 0.5, 0.5]], "relaxed_in": "r²SCAN", "starting_structure": "a calculated one from the Open Quantum Materials Database"}, "ground_state": {"method": "r²SCAN", "program": "dft", "energy_above_hull_meV_per_atom": 108, "magnetic_order": "none"}, "notes_on_the_results": {"notes": ["r²SCAN's gap with the coupling, 0.40 eV, is well under HSE06's with spin–orbit coupling, 1.15, which can make the spin splittings many times too large.", "Without the coupling, the valence edge at Γ is a threefold level. With it, the edge there is twofold, counting spins, and a fourfold level lies 46 meV lower, which is the split-off energy. The coupling has the reverse of its sign in p orbitals, so papers often give this energy a minus sign.", "Without the coupling, the conduction edge isn't a threefold level that lies clear of the other bands, so it gets no split-off energy.", "Spins at the valence edge: the band's two branches lie within 1 meV of each other. Near X they part by 2αk, with a linear coefficient α of 0.07 eV Å across [1 0 0] and next to nothing along it. The two branches carry next to no spin.", "Spins at the conduction edge: the band's two branches lie within 1 meV of each other. Near X they part by 2αk, with a linear coefficient α of 0.07 eV Å across [1 0 0] and next to nothing along it. The spins turn the opposite way to k as k goes round the point, in Dresselhaus's pattern. Their component along any one axis makes up at most 50% of their squared length, with each direction of k weighted by its splitting squared. The points that are equivalent to it, or nearly, have other axes, and over them all the share is 33%. Rashba's pattern makes up 0% of the spins' squared length, with the same weights."]}, "run_times": {"this_property": ["r²SCAN+SOC single point with band energies (4 atoms, 7×7×7 k-mesh, with a search for the band edges over many further k-points): 19 s on 4 vCPUs (AMD EPYC)."]}}